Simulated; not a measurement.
{"formula": "Hf7ZrO16", "space_group": "P1", "property": "Seebeck coefficient against doping and temperature", "of": {"carriers": "electrons"}, "method": {"name": "Boltzmann equation at a constant relaxation time, on r²SCAN's bands with spin–orbit coupling", "program": "The DFT code and BoltzTraP2 26.3.1"}, "notes": ["BoltzTraP2 interpolated the bands from 303 k-points that symmetry leaves distinct, and misses further points near the edges by about 2 meV.", "Each mass is that of one parabolic band with as many electrons and the same conductivity or Seebeck coefficient.", "The values without an axis are for grains of all orientations side by side. In so low a symmetry the axes are the conductivity's principal ones, which are found anew at each doping and temperature.", "While one sign of carrier conducts, the coefficient depends on how the relaxation time changes with energy, and not on its length. The second set of values has scattering in proportion to the density of states, which in doped crystals missed measurements by more, nearly always falling short, and sometimes had the wrong sign.", "Doping only moves the Fermi level in the static crystal's bands, which is crude at 10²¹ per cm³. Phonon drag and polarons are left out, and whether the crystal can be so doped or so heated isn't calculated.", "The remaining notes are on the crystal's structure and ground state.", "The gap in r²SCAN is typically 20 to 30% too narrow, by our tests."], "caution": "Some of these results are doubtful; see the notes after them.", "values": {"net_doping_per_cm3": [1e+18, 1e+19, 1e+20, 1e+21], "seebeck_coefficient_microvolt_per_K": {"300 K": [-663, -465, -274, -107], "600 K": [-754, -556, -359, -169], "900 K": [-796, -597, -399, -203]}, "seebeck_coefficient_with_scattering_by_density_of_states_microvolt_per_K": {"300 K": [-567, -370, -182, -42], "600 K": [-683, -484, -288, -110], "900 K": [-744, -545, -348, -159]}, "seebeck_coefficient_by_axis_microvolt_per_K": {"best conducting": {"300 K": [-654, -457, -266, -106], "600 K": [-754, -556, -359, -172], "900 K": [-798, -599, -401, -206]}, "second": {"300 K": [-657, -459, -268, -109], "600 K": [-753, -554, -357, -168], "900 K": [-794, -596, -398, -202]}, "third": {"300 K": [-690, -492, -297, -108], "600 K": [-757, -558, -360, -164], "900 K": [-793, -595, -396, -200]}}, "conductivity_over_relaxation_time_1e18_per_ohm_m_s": {"300 K": [0.0094, 0.094, 0.9, 6.9], "600 K": [0.0058, 0.057, 0.56, 4.8], "900 K": [0.0041, 0.041, 0.4, 3.6]}, "conductivity_over_relaxation_time_by_axis_1e18_per_ohm_m_s": {"best conducting": {"300 K": [0.013, 0.12, 1.2, 8.6], "600 K": [0.0074, 0.074, 0.72, 6.1], "900 K": [0.0053, 0.053, 0.52, 4.7]}, "second": {"300 K": [0.0098, 0.098, 0.94, 7.1], "600 K": [0.0058, 0.058, 0.57, 4.9], "900 K": [0.0041, 0.041, 0.41, 3.7]}, "third": {"300 K": [0.0059, 0.059, 0.58, 5.0], "600 K": [0.004, 0.04, 0.4, 3.4], "900 K": [0.0028, 0.028, 0.28, 2.5]}}, "fermi_level_above_the_conduction_band_bottom_eV": {"300 K": [-0.13, -0.07, -0.01, 0.07], "600 K": [-0.34, -0.22, -0.1, 0.03], "900 K": [-0.57, -0.39, -0.21, -0.02]}, "conductivity_mass_in_electron_masses": {"300 K": [3.0, 3.0, 3.1, 4.1], "600 K": [4.9, 4.9, 5.0, 5.9], "900 K": [6.9, 6.9, 7.0, 7.8]}, "seebeck_mass_in_electron_masses": {"300 K": [3.7, 3.7, 3.8, 3.9], "600 K": [3.8, 3.8, 3.8, 3.6], "900 K": [3.5, 3.5, 3.4, 3.3]}, "highest_power_factor_over_relaxation_time_1e10_W_per_m_K2_s": {"300 K": 9.4, "600 K": 14, "900 K": 15}, "doping_at_that_power_factor_per_cm3": {"300 K": 4e+20, "600 K": 8e+20, "900 K": 1e+21}, "seebeck_coefficient_at_that_power_factor_microvolt_per_K": {"300 K": -162, "600 K": -184, "900 K": -203}, "gap_of_these_bands_eV": 4.73}, "structure": {"cell": {"a": 7.137, "b": 7.146, "c": 7.276, "alpha": 119.25, "beta": 119.16, "gamma": 90.33}, "sites": [["Hf", "1a", 0, 0, 0], ["Hf", "1a", 0.0167, 0.0165, 0.4999], ["Hf", "1a", 0.0326, 0.5323, 0.5653], ["Hf", "1a", 0.0493, 0.5493, 0.065], ["Hf", "1a", 0.4997, 0.4991, 0.0001], ["Hf", "1a", 0.5324, 0.0313, 0.5646], ["Hf", "1a", 0.5497, 0.0486, 0.0646], ["Zr", "1a", 0.5174, 0.5161, 0.5013], ["O", "1a", 0.0004, 0.8604, 0.6645], ["O", "1a", 0.1216, 0.3709, 0.7642], ["O", "1a", 0.1782, 0.928, 0.3012], ["O", "1a", 0.1861, 0.5481, 0.398], ["O", "1a", 0.3207, 0.1787, 0.1639], ["O", "1a", 0.3693, 0.7268, 0.8975], ["O", "1a", 0.389, 0.1384, 0.8005], ["O", "1a", 0.4096, 0.6602, 0.2634], ["O", "1a", 0.5011, 0.359, 0.6654], ["O", "1a", 0.6224, 0.8726, 0.7653], ["O", "1a", 0.6784, 0.4272, 0.2992], ["O", "1a", 0.6877, 0.0481, 0.3991], ["O", "1a", 0.8202, 0.6811, 0.1643], ["O", "1a", 0.8688, 0.2279, 0.8988], ["O", "1a", 0.8918, 0.6402, 0.802], ["O", "1a", 0.9104, 0.1598, 0.2646]], "relaxed_in": "r²SCAN", "starting_structure": "an ordered model of a disordered alloy, made by putting other elements into a structure from the Materials Project or the Crystallography Open Database and relaxing it with the learned potential PET-OMat"}, "ground_state": {"method": "r²SCAN", "program": "dft", "energy_above_hull_meV_per_atom": 20, "magnetic_order": "none"}, "notes_on_the_results": {"notes": ["The bands have a gap of 4.73 eV, against a gap of 4.77 eV without spin–orbit coupling.", "Within 0.3 eV of their bottom, the conduction bands have minima at a point near k = (0.05, −0.18, 0.32) (2 valleys, with one spin), at a point near k = (0.15, −0.15, 0.21) (2 valleys, with one spin, 0.05 eV higher), at a point near k = (−0.17, 0.17, 0.01) (2 valleys, with one spin, 0.17 eV higher), at the zone-boundary point k = (0, 0, 0.5) (one valley, with one spin, 0.20 eV higher) and further off at other points. Here k is in the reciprocal axes of the conventional cell. Valleys with a barrier of under 15 meV between them count as one. Where the coupling parts the spins, a valley that is named for a point may lie beside it.", "The highest power factor is sought among the dopings of 10¹⁷ to 10²¹ per cm³ that give the coefficient the carriers' own sign, and leave the Fermi level within 0.5 eV of the gap. At 900 K it is still rising at one of those limits."], "on_the_method": {"known_error": "In our only tests with gaps over 1 eV in r²SCAN, on three oxides and TiCoSb, whose gaps reach 2.2 eV, it fell short of all 14 measured coefficients, typically by a third."}}, "run_times": {"this_property": ["r²SCAN+SOC single point with band energies, 4 runs (24 atoms, 48 k-points): from 55 s (bands at 7 k-points) to 3.4 min (bands at 130 k-points) on 16 vCPUs, summing to 10 min.", "BoltzTraP2, band interpolation and Boltzmann transport (24 atoms, 40 bands, 303 irreducible k-points): 22 s on 4 vCPUs (AMD EPYC).", "BoltzTraP2, band interpolation and search for valleys (24 atoms, 40 bands, 303 irreducible k-points): 7 s on 4 vCPUs (AMD EPYC).", "Together these used 2.7 vCPU-hours."]}}